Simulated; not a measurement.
{"formula": "C20H10F8O4", "space_group": "P-1", "property": "effective masses", "method": {"name": "r²SCAN+rVV10 without spin–orbit coupling or phonons, as the bare bands' conductivity masses, averaged over each edge's carriers at 300 K", "program": "The DFT code and BoltzTraP2 26.3.1"}, "notes": ["A carrier's mass is the harmonic mean over directions.", "The distance to the next band is the least at one k-point, among the states within 0.1 eV of the edge.", "Values are capped at 50 mₑ. A heavier mass is only rough, and the interpolation's noise can make it far too light.", "Coordinates of k are in the reciprocal axes of the conventional cell.", "The remaining notes are on the crystal's structure and ground state.", "In a crystal of molecules, the gap in r²SCAN+rVV10 was typically 35 to 45% narrower than by G₀W₀ in our tests."], "caution": "Some of these results are doubtful; see the notes after them.", "structure": {"cell": {"a": 4.45, "b": 5.555, "c": 17.761, "alpha": 93.5, "beta": 95.01, "gamma": 102.27}, "sites": [["C", "2i", 0.0621, 0.1125, 0.4837], ["C", "2i", 0.2707, 0.1261, 0.4327], ["C", "2i", 0.303, 0.5344, 0.1128], ["C", "2i", 0.2879, 0.4526, 0.6892], ["C", "2i", 0.3092, 0.7125, 0.8106], ["C", "2i", 0.3893, 0.3608, 0.4014], ["C", "2i", 0.3872, 0.3383, 0.0748], ["C", "2i", 0.4078, 0.6044, 0.1885], ["C", "2i", 0.3966, 0.5179, 0.7715], ["C", "2i", 0.4159, 0.7831, 0.8859], ["H", "2i", 0.0164, 0.7228, 0.4983], ["H", "2i", 0.0371, 0.4177, 0.6792], ["H", "2i", 0.3023, 0.2821, 0.0161], ["H", "2i", 0.3558, 0.9661, 0.414], ["H", "2i", 0.3668, 0.2921, 0.6673], ["O", "2i", 0.3143, 0.5549, 0.4169], ["O", "2i", 0.4047, 0.6642, 0.6483], ["F", "2i", 0.1166, 0.6606, 0.0767], ["F", "2i", 0.1188, 0.8352, 0.7747], ["F", "2i", 0.3123, 0.7919, 0.223], ["F", "2i", 0.3208, 0.9702, 0.9207]], "relaxed_in": "r²SCAN+rVV10", "starting_structure": "a measured one from the Crystallography Open Database"}, "values": {"electron_mass_mₑ": 4.4, "electron_masses_by_direction_mₑ": {"at 6° from the normal to the bc plane": 1.8, "at 2° from b": 8.8, "normal to the ab plane": "over 50"}, "electron_density_of_states_mass_mₑ": 4.1, "effective_density_of_conduction_states_at_300_K_per_cm3": 2.1e+20, "conduction_bottom_at": "zone-boundary point k = (0, 0, 0.5)", "distance_to_the_next_conduction_band_eV": 1.57, "hole_mass_mₑ": 3.4, "hole_masses_by_direction_mₑ": {"at 8° from a": 1.8, "at 9° from the normal to the ac plane": 3.0, "normal to the ab plane": "over 50"}, "hole_density_of_states_mass_mₑ": 4.3, "effective_density_of_valence_states_at_300_K_per_cm3": 2.2e+20, "valence_top_at": "zone-boundary point k = (0.5, 0, −0.5)", "distance_to_the_next_valence_band_eV": 0.01}, "ground_state": {"method": "r²SCAN+rVV10", "program": "dft", "energy_above_hull_meV_per_atom": 333, "magnetic_order": "none"}, "notes_on_the_results": {"notes": ["Electrons, whose edge lies at the zone-boundary point k = (0, 0, 0.5): 1.77 mₑ at 6° from the normal to the bc plane, 8.81 at 2° from b and 2100 normal to the ab plane, with a harmonic mean of 4.42. Their density-of-states mass, with all bands and valleys, is 4.08 mₑ. At the edge's own wavevector, the next band lies 1.76 eV higher. Among the states within 0.1 eV of the edge, that vertical distance falls to about 1.57 eV.", "Holes, whose edge lies at the zone-boundary point k = (0.5, 0, −0.5): 1.80 mₑ at 8° from a, 2.95 at 9° from the normal to the ac plane and over 9600 normal to the ab plane, with a harmonic mean of 3.35. Their density-of-states mass, with all bands and valleys, is 4.27 mₑ. At the edge's own wavevector, the next band lies 0.01 eV lower. Among the states within 0.1 eV of the edge, that vertical distance is no smaller.", "HSE06 puts the valence top at zone-boundary point k = (0.5, −0.5, 0), so the holes' masses may differ from these.", "The remaining notes are on the crystal's structure and ground state.", "Its volume ends 10% smaller and its cell's a ends 13% shorter than in the measured structure from which it began. The calculation leaves out thermal and zero-point expansion."], "on_the_method": {"known_error": "We have no test on crystals of molecules or on bands as narrow as its electrons' and holes', whose masses depend strongly on the functional, and whose real carriers often hop as small polarons."}}, "run_times": {"this_property": ["r²SCAN+rVV10 single point with band energies, 6 runs (42 atoms, 24 k-points): from 7 s (bands at 1 k-point) to 58 s (bands at 292 k-points) on 16 vCPUs, summing to 2.5 min.", "BoltzTraP2, band interpolation and Boltzmann transport (42 atoms, 4 bands, 389 irreducible k-points): 4 s on 4 vCPUs (Intel Xeon).", "Together these used 40 vCPU-minutes."]}}